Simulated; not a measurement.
{"title": "Diffusion of Mo through Ru₂Al₃, by Al vacancies", "series": ["Guests in Ru₂Al₃, on the Al site", "Mo in intermetallic compounds, on a host atom's site"], "method": "Plane-wave PAW DFT in our DFT code, in a neutral periodic cell of the ideal crystal, of fixed size, at 0 K, with no zero-point energy or spin–orbit coupling. The learned potential PET-MAD-S 1.6 proposed starting structures, and gives none of the values. r²SCAN relaxed them with quicker settings: a 2×2×2 k-mesh, a smearing of 0.2 eV, coarser grids, larger cores for a host's late metals, and plane waves that fade out around 390 eV. r²SCAN's energies are single points at those structures, on a 5×5×5 mesh (interpolated from a coarser one) with that cutoff at 450 eV and a search for lower electronic and magnetic states, and are extrapolated from a smearing of 0.1 eV to none. PBEsol, RPBE and optB86b-vdW gave single points on the coarse mesh, with spin only where r²SCAN has moments and with those structures stretched to each one's own lattice, and take r²SCAN's correction for the mesh.", "search": "The potential found 20 forms and tried 74 paths between them. r²SCAN then made 24 relaxations, screened the saddles that could matter by single points, and made 4 climbing-image elastic bands, from bent starts. No saddle's vibrations were calculated. The search allows one vacancy, within 5.0 Å of the guest, and at most one host atom on a wrong site, so it leaves out clusters of vacancies. This is diffusion through the perfect lattice, while in a real film grain boundaries are often much faster.", "definitions": "The migration barrier is the highest saddle of the lowest path found on which the guest can travel without end, over the defect's lowest form. The pair has to travel as a whole, so the vacancy must also get round the guest, or leave it and come back. A binding energy is positive where the two attract. The activation energies are the highest saddle over the lone guest on its site, with and without the cost of making the vacancy, and hold at low temperature while few guests are paired. But where a vacancy costs less than the binding energy, most guests on these sites are paired in equilibrium, so the one with equilibrium vacancies counts from the pair, and equals the migration barrier. Clusters aren't allowed for. A guest that prefers another sort of site has to pay that difference too. A removed host atom goes to a reservoir at either of two limits. Each is where the host meets that pure element (hexagonal close-packed Ru; face-centred cubic Al) or, if that comes first, where the other element's vacancies cost nothing. Each method has its own limits, which are named as in r²SCAN. These are outer bounds, which ignore antisites, the host's other compounds and any that the guest would form. A relaxation volume is by how much the defect would swell the crystal at a fixed shape (which the bulk modulus also assumes), and directions are on the conventional cell's three axes.", "known_errors": "Against measurements, the main method's activation energies with equilibrium vacancies, taken at a pure element's chemical potential or midway between the two and not at these records' narrower limits, were 51% off on average (2.25 eV, and at worst 101% too high, for Mo in MoSi₂) for 10 cases in TiC, ZrC, NbC, NiAl, MoSi₂, TiSi₂, CoSi₂ and TiN, and 9 were too high. That misses our mark for the values. The other functionals erred alike. The cell's size and the search's limits explain a part. The rest, which wasn't tested, is probably that real samples are off stoichiometry, and diffuse by clusters of defects or along boundaries. So diffusion in a real film may be many decades faster. The barrier wasn't checked apart from the other terms. In tests, a final mesh 1.6 times as dense moved 9 barriers by 0.01 eV on average (0.4% of their size, and 0.03 eV at most), and 21 vacancies' formation energies by 0.03 eV on average (1.4% of their size, and 0.13 eV at most). Cells of twice the size moved 14 barriers by 0.09 eV on average (3.0% of their size, and 0.39 eV at most), and 12 vacancies' formation energies by 0.07 eV on average (2.3% of their size, and 0.29 eV at most). VASP in our DFT code's place moved 7 barriers by 0.01 eV on average (0.3% of their size, and 0.02 eV at most), and 4 vacancies' formation energies by 0.01 eV on average (0.3% of their size, and 0.02 eV at most). The search can miss a lower path or form. Of 53 routes that a test searched again, twice as hard and with other potentials, 4 ended with a saddle or a resting form over 0.1 eV lower, and 2 with one that much higher, by up to 23% of the barrier. Binding energies are less sure in proportion. The denser mesh moved 7 of them by 0.03 eV on average (9% of their size, and 0.06 eV at most), and the larger cells moved 10 by 0.04 eV (10%, and 0.14 eV at most).", "host": {"name": "Ru₂Al₃", "structure": "Os₂Al₃ type", "space_group": "I4/mmm (139)", "r²SCAN lattice constants, Å": [3.077, 3.077, 14.287], "r²SCAN bulk modulus, GPa": 194, "supercell": "125 sites, at least 13.01 Å from their images", "formation energy, eV per atom": {"r²SCAN": -0.77, "PBEsol": -0.67, "RPBE": -0.67, "optB86b-vdW": -0.67}, "r²SCAN mean Bader charges, e": {"Ru": -2.96, "Al": 1.98}, "r²SCAN chemical potentials, in eV from the pure elements'": {"Ru-rich": {"Ru": 0.0, "Al": -1.28}, "Al-rich": {"Ru": -1.91, "Al": 0.0}}}, "values": {"migration barrier, eV": {"r²SCAN": 1.18, "PBEsol": 1.03, "RPBE": 0.94, "optB86b-vdW": 1.0}, "vacancy's formation energy, eV": {"against pure Al": {"r²SCAN": 3.28, "PBEsol": 3.15, "RPBE": 2.89, "optB86b-vdW": 2.98}, "Ru-rich": {"r²SCAN": 2.0, "PBEsol": 2.03, "RPBE": 1.77, "optB86b-vdW": 1.87}, "Al-rich": {"r²SCAN": 3.28, "PBEsol": 3.15, "RPBE": 2.89, "optB86b-vdW": 2.98}}, "activation energy with equilibrium vacancies, eV": {"Ru-rich": {"r²SCAN": 2.95, "PBEsol": 2.84, "RPBE": 2.51, "optB86b-vdW": 2.64}, "Al-rich": {"r²SCAN": 4.23, "PBEsol": 3.96, "RPBE": 3.63, "optB86b-vdW": 3.76}}, "binding energy of the lowest pair, eV": {"r²SCAN": 0.23, "PBEsol": 0.22, "RPBE": 0.2, "optB86b-vdW": 0.22}, "activation energy at a fixed concentration of vacancies, eV": {"r²SCAN": 0.95, "PBEsol": 0.81, "RPBE": 0.74, "optB86b-vdW": 0.78}, "the path's highest hop that moves the guest": {"in which": "the guest moves 2.26 Å", "its top over the lowest pair, eV": {"r²SCAN": 1.18, "PBEsol": 1.03, "RPBE": 0.94, "optB86b-vdW": 1.0}}, "directions": "That barrier is for travel within the (0 0 1) plane or any equivalent. A vacancy that goes further than 5.0 Å from the guest wasn't tried, and might open more directions at that barrier.", "migration barrier in all three dimensions (an upper bound), eV": {"r²SCAN": 3.99, "PBEsol": 3.84, "RPBE": 3.45, "optB86b-vdW": 3.65}, "agreement": "r²SCAN, PBEsol, RPBE and optB86b-vdW put the migration barrier from 0.94 to 1.18 eV, a spread of 20% of r²SCAN's value."}, "rates": {"about": "Each is log₁₀ of a rate in s⁻¹, as ν exp(−E/kT) with that functional's energy. ν is 3.2 THz, the frequency in a sine-shaped well of the limiting hop's r²SCAN height, length and mass. That leaves out the entropy and the number of equivalent hops, which can add two or more decades, and an error of 0.1 eV is 0.75 decades at 400 °C.", "one pair's passages over the highest saddle": {"100 °C": {"r²SCAN": -3.5, "PBEsol": -1.5, "RPBE": -0.2, "optB86b-vdW": -0.9}, "400 °C": {"r²SCAN": 3.6, "PBEsol": 4.8, "RPBE": 5.5, "optB86b-vdW": 5.0}, "800 °C": {"r²SCAN": 6.9, "PBEsol": 7.6, "RPBE": 8.1, "optB86b-vdW": 7.8}}}, "the lowest form, in r²SCAN": {"form": "The guest is on a site of Al, 0.11 Å from its centre. Empty site: Al (2.7 Å from the guest).", "guest's nearest atoms' distances, Å": {"Ru": [2.56, 2.56, 2.56, 2.56, 2.72, 2.72, 2.72, 2.72], "Al": [2.91, 3.08, 3.08, 3.08, 3.08]}, "guest's Bader charge, e": 0.81, "guest's Bader volume, Å³": 13.6, "guest's moment, μB": 0.0, "relaxation volume, Å³": -3.7, "atoms around the guest (x y z from it, Å)": "Ru -1.52 1.52 1.39; Ru -1.52 -1.52 1.39; Ru 1.52 1.52 1.39; Ru 1.52 -1.52 1.39; Ru -1.54 1.54 -1.63; Ru 1.54 1.54 -1.63; Ru -1.54 -1.54 -1.63; Ru 1.54 -1.54 -1.63; Al 0.00 0.00 -2.91; Al 0.00 3.08 -0.12; Al -3.08 0.00 -0.12; Al 0.00 -3.08 -0.12; Al 3.08 0.00 -0.12"}, "the highest saddle, in r²SCAN": {"on a hop in which": "the guest moves 2.26 Å", "guest's nearest atoms' distances, Å": {"Ru": [2.42, 2.42, 3.08, 3.08, 3.08, 3.08], "Al": [2.63, 2.63, 2.63, 2.63]}, "guest's Bader charge, e": -0.07, "guest's Bader volume, Å³": 18.3, "guest's moment, μB": 0.25, "relaxation volume, Å³": -5.5, "atoms around the guest (x y z from it, Å)": "Ru -0.78 0.78 2.16; Ru 0.78 -0.78 -2.16; Al -2.39 -0.78 0.78; Al 0.78 2.39 0.78; Al -0.78 -2.39 -0.78; Al 2.39 0.78 -0.78; Ru -0.75 -2.24 1.98; Ru -2.24 -0.75 -1.98; Ru 2.24 0.75 1.98; Ru 0.75 2.24 -1.98; Al 2.23 -2.23 -0.73; Al -2.23 2.23 0.73"}, "path": {"about": "Energies here are r²SCAN's with the quicker settings, over form A, which is the lowest with the final ones. These hops can be repeated without end, and each round advances the guest by 1.54 Å along [1 0 0] on average.", "forms": {"A": {"energy, eV": 0.0, "form": "The guest is on a site of Al, 0.11 Å from its centre. Empty site: Al (2.7 Å from the guest)."}, "B": {"energy, eV": 0.28, "form": "The guest is on a site of Al, 0.22 Å from its centre. Empty site: Al (2.5 Å from the guest)."}, "C": {"energy, eV": 0.3, "form": "The guest is on a site of Al, 0.05 Å from its centre. Empty site: Al (3.0 Å from the guest)."}}, "hops": [{"from": "B", "to": "C", "in which": "an atom of Al moves 2.45 Å", "top, eV": 1.24}, {"from": "C", "to": "B", "in which": "an atom of Al moves 2.45 Å", "top, eV": 1.24}, {"from": "B", "to": "B", "in which": "the guest moves 2.26 Å"}]}, "run_times": ["r²SCAN relaxation of the perfect supercell, in our DFT code (125 atoms): 48 s on 16 vCPUs (AMD EPYC).", "r²SCAN single points at the full cutoff, on the fine mesh with a search for lower electronic states, and on the coarse mesh, in our DFT code, 7 runs (124 to 125 atoms): 25 to 36 s each on one H100.", "single points in PBEsol, RPBE, optB86b-vdW, in our DFT code, 4 runs (124 to 125 atoms): 12 to 55 s each on one H100.", "relaxations of a reference crystal or molecule in each functional, in our DFT code, 8 runs (1 to 5 atoms): 5 to 53 s each on 8 vCPUs (AMD EPYC).", "a search for forms and paths with the learned potential PET-MAD-S 1.6, which only proposes structures (124 atoms): 812 s on 8 vCPUs (AMD EPYC).", "a stretch of the search for the lowest path, which is many r²SCAN relaxations and elastic bands, in our DFT code (124 atoms): 264 s on one H100.", "a search for single sites' forms with the learned potential PET-MAD-S 1.6, which only proposes structures, 2 runs (124 to 125 atoms): 192 to 643 s each on 4 vCPUs (AMD EPYC, Intel Xeon).", "r²SCAN relaxations of one site, in our DFT code, 2 runs (124 to 125 atoms): 258 to 317 s each on 8 vCPUs (AMD EPYC, AMD EPYC 9755)."]}